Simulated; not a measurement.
{"title": "Selective deposition: a molecule's loss from a full layer of Hacac [acetylacetone (enol)] on bare Cu(111), by NH₃ [ammonia]", "notation": "A star marks what is bound to the surface. Where an atom or a bond is called the face's, it may be the layer's.", "scope": "Only a few sorts of loss were searched, and “the by-product” is whatever leaves the layer. The co-reactant has to react within the layer. Any that splits elsewhere on the metal and diffuses in is left out. No other isomer of what leaves was searched.", "series": [{"series": "Selective deposition: a molecule's loss from a layer of Hacac [acetylacetone (enol)] on each surface, by NH₃ [ammonia]", "what_changes": "the surface"}, {"series": "Selective deposition: a molecule's loss from a layer of each inhibitor on bare Cu(111), by NH₃ [ammonia]", "what_changes": "the inhibitor"}, {"series": "Selective deposition: a molecule's loss from a layer of Hacac [acetylacetone (enol)] on bare Cu(111), by each co-reactant", "what_changes": "the co-reactant"}], "method": {"slab": "The slab was cut from the bulk crystal, with 4 atomic layers. The lowest 2 are held at the bulk's places. Its pattern was then repeated in a wider cell. It carries a layer of C₅H₇O₂ from Hacac, held by O–Cu bonds (Hacac → C₅H₇O₂* + ½ H₂), with 4 in the cell, or 2.7 per nm². Learned potentials proposed that packing, and it's full by our own criterion. For each sort of loss up to three molecules were tried, from the half that the potential finds better held (or the nearest pairs, for a disulfide), and the easiest is given. A weaker one may go sooner, and the last ones later. For this record DFT relaxed all but the 54 held atoms of the slab's 164 (Cu₁₀₈C₂₀H₂₈O₈), in a periodic cell of 13.08 by 13.08 Å at 120° (1.48 nm²) that is 27.5 Å high.", "dft": "Plane-wave PAW DFT, with a cutoff of 540 eV (around which the plane waves fade out), a 2×2 mesh of k-points shifted from Γ by 0.5 and 0.5 of a step, Gaussian smearing of 0.2 eV and a dipole correction. Each gas is one molecule in a box, at the same cutoff. Structures were converged on r²SCAN+rVV10's own forces, to 0.03 eV/Å unless a doubt says otherwise, by our optimiser, in which a learned potential only chooses the next point. Each energy is then a single point with a search for lower electronic states, magnetic ones included. The values in optB88-vdW, rev-vdW-DF2 and RPBE are such single points on r²SCAN+rVV10's structures, and not those methods' own minima or saddles. RPBE has no dispersion term, so can put a state that dispersion binds, as it does a large adsorbed molecule, far too high.", "search_for_poses": "The bound state is the lowest unreacted one that the searches for reactions met, so only places near the reacting sites were tried.", "search_for_reactions": "The sorts of reaction were chosen by rule, from the molecule's groups and the face's sites. Each was searched with the potential PET-MAD (PET-MAD-S 1.6, learned from r²SCAN without spin), with D3(BJ) added, from many docked starts at a few sites of each kind, by climbing from half-made bonds and by driving them. DFT followed the likeliest paths of the likeliest sorts, going by their tops and by how firmly their products are held. A product is its own path's, and a lower one may lie at another site. A saddle has a negative curvature in DFT, and was followed down on both sides. No barrier was searched for between the gas, the bound state and a path's own start. A lower path, or another reaction altogether, may exist.", "warnings": "The optimiser's points go through the program's interface for dynamics, which can warn of a trajectory's energy whenever the search jumps to an unrelated structure. A real change of electronic state at a given structure shows against its single point, and is then listed as a doubt.", "states": "All of these are r²SCAN+rVV10's, unless a key names another method. An atom's number is its place in the cell, and a bonded neighbour is any atom within about 1.3 times the sum of the covalent radii, which at a saddle can be a mere contact. Energies count from the surface before the step, with any arriving gas far away. An imaginary wavenumber is from DFT's curvature along a direction that the optimiser's model gave, so its size is a lower limit. Where a molecule has no bound empty level, its LUMO is a state of its box. A d band's centre is taken from 10 eV below the Fermi level to 5 eV above. The dipole is the whole cell's, and is positive where its positive end is on top. Lists of vibrations hold the other atoms still, and so can give a smaller imaginary one. Positions are those of the molecule and the atoms that hold it, with the vacuum along +z."}, "known_errors": ["This method's transition states missed our check against measurements: r²SCAN+rVV10 put 18 of 19, mostly of small molecules on silicon and metals, lower against the gas than experiments do, and was off by 0.38 eV on average (76% of their mean size, or 3.7 decades in a rate at 250 °C), and rev-vdW-DF2 by 0.30 eV (59%). A second check judged r²SCAN+rVV10's mean errors by pass marks that we fixed beforehand. Its measurements are mostly of small molecules, and its desorptions mostly of weakly bound ones, near 200 K. The 55 free-energy barriers to desorption from metals were 22% off, mostly too high, which passes, but is no better than guessing one value for all (rev-vdW-DF2 was 30% off, mostly too low, and misses). Without Au and Ag r²SCAN+rVV10's error is 32%, which would miss. The 31 on bare oxides and graphite were 18% off, which passes (rev-vdW-DF2 was 29% off, and misses). The 20 prefactors of desorption were 1.5 decades off, mostly too high, which only just passes, but is no better than guessing one value for all. The 16 free-energy barriers to a first reaction on metals were 26% off, mostly too low, which misses (rev-vdW-DF2 was 26% off, mostly too low, and misses). The 14 free-energy barriers to a layer's decomposition on metals were 51% off, mostly too high, which misses, and is no better than guessing one value for all (rev-vdW-DF2 was 50% off, and misses). The worst was four times too high, in a perfect layer that left its fragments no free site, and 3 more layers gave no value. The 10 chances that a precursor reacts at a collision were 4.2 decades off, too high in 8, which misses, and is no better than guessing one value for all (rev-vdW-DF2 was 4.0 decades off, too high in 8, and misses). About half of those references are our estimates from the dose that saturates a face, whereas the calculation is for its best site. The 12 chances that H₂ or CH₄ reacts at a collision with a metal were 1.6 decades off, too high in 12, which passes (rev-vdW-DF2 was 1.0 decades off, too high in 10, and passes). The 43 full layers' densities were 27% off, which misses. On metals the outcome was right for 42 of 43 molecules that react on heating, and 18 of 27 that leave whole, which misses. Another 5 of its slowest cases hadn't ended. No rate was checked for a precursor of Mo, Ru or Hf, on a native oxide, or for any precursor on a layer.", "Outside the rates, energies are electronic ones, extrapolated to no smearing, with no zero-point, thermal or entropy terms and no spin–orbit coupling. They hold for this slab and coverage, and the slab's size wasn't varied for this case.", "The layer is one small, perfect patch, and its neighbours' rearranging adds noise to every energy. A molecule beside a gap, a step or an earlier loss may go much sooner. One that has made further bonds to the face or to its neighbours, which this layer leaves out, may go much later.", "These are calculated steps on ideal slabs, and no forecast of whether or where a film grows, even where the methods agree. A rule that we built on such steps called 22 of 50 published cases of selective deposition rightly (44%), where always saying “no selectivity” gets 25."], "doubts": ["Some of these results are doubtful; see the notes after them."], "binding": {"value": {"quantity": "adsorption energy, which is negative where it binds. With its sign turned it's the barrier to desorption, if none lies in the way of adsorption", "eV": {"r²SCAN+rVV10": -0.69, "optB88-vdW": -0.6, "rev-vdW-DF2": -0.55, "RPBE": 0.15}, "agreement": "The slab's 3 methods with dispersion agree on the sign, and span 0.14 eV, or 20% of r²SCAN+rVV10's value. RPBE, without dispersion, has the opposite sign to r²SCAN+rVV10."}, "held_by": "1 bond between its N and the face's Cu and 1 hydrogen bond between its H and the face's O", "shortest_distances_Å": {"its N to the face's Cu": 2.05, "its H to the face's O": 2.23}, "states": {"the surface alone": {"bonded_neighbours_Å": {"Cu82": "O115 2.10, 9 Cu at 2.42 to 2.62"}, "bader_charges_e": {"Cu82": 0.19}, "work_function_eV": 3.07, "d_band_centres_from_the_fermi_level_eV": {"Cu82": -2.71}, "dipole_e_Å": 1.56}, "the free molecule": {"bonded_neighbours_Å": {"N165": "H167 1.01, H166 1.01, H168 1.01", "H167": "N165 1.01"}, "bader_charges_e": {"N165": -1.05, "H167": 0.35}, "homo_lumo_gap_eV": {"r²SCAN+rVV10": 6.23}}, "the bound molecule": {"bonded_neighbours_Å": {"Cu82": "N165 2.05, 9 Cu at 2.50 to 2.60", "N165": "H167 1.01, H168 1.01, H166 1.02, Cu82 2.05", "H167": "N165 1.01"}, "bader_charges_e": {"Cu82": 0.17, "N165": -1.09, "H167": 0.41, "sum over the atoms from the gas": 0.14}, "work_function_eV": 2.98, "dipole_e_Å": 1.63}}, "vibrations": {"method": "r²SCAN+rVV10, harmonic, with imaginary wavenumbers written as negative", "moving_atoms": "H3N", "zero_point_energy_less_the_reactants_eV": 0.14, "wavenumbers_per_cm": [3574, 3539, 3416, 1620, 1605, 1162, 674, 635, 324, 281, 232, 181]}, "positions_Å": "Cu82 -1.40 5.03 12.21; N165 -1.11 5.10 14.24; H166 -0.12 5.04 14.48; H167 -1.48 5.98 14.58; H168 -1.61 4.34 14.67"}, "reactions": [{"sort": "the group's replacement by the co-reactant", "equation": "C₅H₇O₂* + NH₃ → Hacac + NH₂*", "reacting_bonds": {"where_the_path's_search_began": "at a Cu atom bonded to nine Cu and two O, for the first molecule that was tried", "bonds_to_form": ["H166–O129"], "bonds_to_break": ["N165–H166"], "pairs_that_the_search_drew_together": ["N165–Cu83"], "bonds_free_to_break_or_stay": ["O125–Cu83", "O125–Cu98", "O129–Cu83", "O129–Cu84"]}, "outcome": "One saddle was found on the path.", "doubts": ["Some of these results are doubtful; see the notes after them."], "values": [{"quantity": "barrier, from the bound molecule to the highest saddle", "eV": {"r²SCAN+rVV10": 0.98, "optB88-vdW": 0.9, "rev-vdW-DF2": 0.83, "RPBE": 0.34}, "agreement": "The slab's 3 methods with dispersion span 0.15 eV, or 15% of r²SCAN+rVV10's value."}, {"quantity": "energy of the highest saddle, from the reactants apart", "eV": {"r²SCAN+rVV10": 0.29, "optB88-vdW": 0.3, "rev-vdW-DF2": 0.28, "RPBE": 0.49}, "agreement": "The slab's 3 methods with dispersion agree on the sign, and span 0.02 eV, or 7% of r²SCAN+rVV10's value. RPBE, without dispersion, has the same sign as r²SCAN+rVV10."}, {"quantity": "reaction energy with all the products on the surface, from the reactants apart", "eV": {"r²SCAN+rVV10": 0.17, "optB88-vdW": 0.15, "rev-vdW-DF2": 0.13, "RPBE": 0.22}, "agreement": "The slab's 3 methods with dispersion agree on the sign, and span 0.04 eV, or 24% of r²SCAN+rVV10's value. RPBE, without dispersion, has the same sign as r²SCAN+rVV10."}, {"quantity": "reaction energy with the by-product in the gas, from the reactants apart", "eV": {"r²SCAN+rVV10": 0.82, "optB88-vdW": 0.83, "rev-vdW-DF2": 0.57, "RPBE": -0.6}, "agreement": "The slab's 3 methods with dispersion agree on the sign, and span 0.26 eV, or 32% of r²SCAN+rVV10's value. RPBE, without dispersion, has the opposite sign to r²SCAN+rVV10."}, {"quantity": "desorption energy of the by-product, which includes the surface's relaxation afterwards, with no barrier searched for", "eV": {"r²SCAN+rVV10": 0.65, "optB88-vdW": 0.68, "rev-vdW-DF2": 0.44, "RPBE": -0.81}, "agreement": "The slab's 3 methods with dispersion agree on the sign, and span 0.24 eV, or 37% of r²SCAN+rVV10's value. RPBE, without dispersion, has the opposite sign to r²SCAN+rVV10."}], "states": [{"state": "the path's start", "is": "a minimum", "energy_eV": -0.69, "lengths_Å": {"H166–O129": 2.49, "N165–H166": 1.02, "N165–Cu83": 3.39, "O125–Cu83": 2.27, "O125–Cu98": 2.13, "O129–Cu83": 2.17, "O129–Cu84": 2.16}, "bonded_neighbours_Å": {"Cu83": "O129 2.17, 9 Cu at 2.49 to 2.60", "Cu84": "O129 2.16, 9 Cu at 2.43 to 2.60", "Cu98": "O125 2.13, 9 Cu at 2.47 to 2.60", "O125": "C124 1.28, Cu98 2.13", "O129": "C127 1.28, Cu84 2.16, Cu83 2.17", "N165": "H167 1.01, H168 1.01, H166 1.02, Cu82 2.05", "H166": "N165 1.02"}, "bader_charges_e": {"Cu83": 0.26, "Cu84": 0.18, "Cu98": 0.16, "O125": -1.23, "O129": -1.24, "N165": -1.09, "H166": 0.42, "sum over the atoms from the gas": 0.14}, "work_function_eV": 2.98, "dipole_e_Å": 1.63, "other_bonds_since_the_reactants": "Cu82–N165 formed, and Cu82–O115 and Cu94–O115 parted"}, {"state": "the saddle", "is": "a saddle", "energy_eV": 0.29, "lengths_Å": {"H166–O129": 1.09, "N165–H166": 1.49, "N165–Cu83": 2.08, "O125–Cu83": 2.84, "O125–Cu98": 2.07, "O129–Cu83": 3.37, "O129–Cu84": 3.92}, "angles_deg": {"N165–H166–O129": 156, "Cu83–O129–H166": 30, "Cu84–O129–H166": 52}, "imaginary_wavenumber_per_cm": 355, "bonded_neighbours_Å": {"Cu83": "N165 2.08, 9 Cu at 2.45 to 2.60", "Cu84": "9 Cu at 2.41 to 2.59", "Cu98": "O125 2.07, 9 Cu at 2.49 to 2.60", "O125": "C124 1.26, Cu98 2.07", "O129": "H166 1.09, C127 1.29", "N165": "H168 1.02, H167 1.02, Cu83 2.08, Cu82 2.09", "H166": "O129 1.09"}, "bader_charges_e": {"Cu83": 0.22, "Cu84": 0.06, "Cu98": 0.18, "O125": -1.22, "O129": -1.23, "N165": -1.22, "H166": 0.62}, "work_function_eV": 2.93, "dipole_e_Å": 1.67, "other_bonds_since_the_reactants": "Cu82–N165, Cu90–O143, Cu91–O139 and Cu100–O157 formed, and Cu82–O115, Cu94–O115 and Cu101–O157 parted"}, {"state": "the path's end", "is": "a minimum", "energy_eV": 0.17, "lengths_Å": {"H166–O129": 1.0, "N165–H166": 2.36, "N165–Cu83": 1.98, "O125–Cu83": 3.11, "O125–Cu98": 2.4, "O129–Cu83": 3.56, "O129–Cu84": 4.4}, "bonded_neighbours_Å": {"Cu83": "N165 1.98, 9 Cu at 2.49 to 2.61", "Cu84": "9 Cu at 2.41 to 2.59", "Cu98": "9 Cu at 2.47 to 2.59", "O125": "C124 1.26", "O129": "H166 1.00, C127 1.32", "N165": "H167 1.02, H168 1.02, Cu82 1.96, Cu83 1.98", "H166": "O129 1.00"}, "bader_charges_e": {"Cu83": 0.21, "Cu84": 0.07, "Cu98": 0.12, "O125": -1.22, "O129": -1.2, "N165": -1.19, "H166": 0.65}, "work_function_eV": 2.77, "dipole_e_Å": 1.8, "other_bonds_since_the_reactants": "Cu82–N165, Cu90–O143, Cu91–O139 and Cu100–O157 formed, and Cu82–O115, Cu94–O115, Cu96–O139 and Cu101–O157 parted"}, {"state": "the surface after the step", "is": "a minimum", "lengths_Å": {"N165–Cu83": 1.97}, "bonded_neighbours_Å": {"Cu83": "N165 1.97, 9 Cu at 2.47 to 2.64", "Cu84": "9 Cu at 2.41 to 2.60", "Cu98": "9 Cu at 2.46 to 2.55", "N165": "H167 1.02, H168 1.02, Cu82 1.96, Cu83 1.97"}, "bader_charges_e": {"Cu83": 0.21, "Cu84": 0.07, "Cu98": -0.04, "N165": -1.19}, "work_function_eV": 3.16, "dipole_e_Å": 1.48, "other_bonds_since_the_reactants": "Cu82–N165, Cu90–O143, Cu91–O139 and Cu100–O157 formed, and Cu82–O115, Cu94–O115 and Cu101–O157 parted"}, {"state": "the leaving gas", "is": "a molecule of C₅H₈O₂", "lengths_Å": {"H166–O129": 1.04}, "bonded_neighbours_Å": {"O125": "C124 1.25", "O129": "H166 1.04, C127 1.31", "H166": "O129 1.04"}, "bader_charges_e": {"O125": -1.2, "O129": -1.2, "H166": 0.65}, "homo_lumo_gap_eV": {"r²SCAN+rVV10": 4.02}}], "vibrations_at_its_top": {"method": "r²SCAN+rVV10, harmonic, with imaginary wavenumbers written as negative", "moving_atoms": "C5H10NO2", "zero_point_energy_less_the_reactants_eV": 0.01, "wavenumbers_per_cm": [3495, 3390, 3171, 3136, 3105, 3097, 3048, 3025, 2959, 1885, 1603, 1533, 1524, 1493, 1470, 1451, 1444, 1427, 1380, 1357, 1306, 1241, 1223, 1113, 1042, 1036, 1013, 997, 941, 923, 796, 747, 665, 647, 625, 544, 530, 492, 414, 367, 302, 218, 181, 173, 164, 155, 136, 111, 97, 91, 67, 56, 43, -369]}, "positions_Å": {"the saddle": "Cu82 -1.47 4.96 12.14; Cu83 -1.42 2.51 12.23; Cu84 0.77 3.70 12.04; Cu98 -3.63 1.19 12.25; C123 -4.14 -0.48 15.29; C124 -3.07 0.57 15.20; O125 -3.08 1.39 14.24; C126 -2.07 0.54 16.20; C127 -0.87 1.23 16.25; C128 0.06 1.00 17.41; O129 -0.40 2.10 15.42; H130 -3.79 -1.40 14.80; H131 -5.04 -0.17 14.74; H132 -4.39 -0.73 16.32; H133 -2.23 -0.17 17.00; H134 1.08 0.93 17.03; H135 0.02 1.86 18.07; H136 -0.20 0.10 17.97; N165 -1.45 3.78 13.87; H166 -1.01 2.62 14.69; H167 -0.76 4.43 14.28; H168 -2.34 3.97 14.32", "the surface after the step": "Cu82 -1.46 4.99 12.19; Cu83 -1.46 2.44 12.28; Cu84 0.76 3.70 12.04; Cu98 -3.64 1.19 12.09; N165 -1.35 3.77 13.73; H167 -0.51 3.83 14.29; H168 -2.13 3.78 14.38"}, "notes_on_the_results": {"doubts": ["By the saddle, Cu90–O143 and Cu91–O139 formed too. The energies include that."]}}], "rates": {"about": "Rates are by transition-state theory, from each named method's energies on r²SCAN+rVV10's structures, with a value for each temperature. The spread is the range of the methods' logarithms. rev-vdW-DF2 and optB88-vdW are close kin, so their agreement shows little. Gases are ideal, with their translation, rigid rotation, symmetry number and spin. Calculated vibrations are r²SCAN+rVV10's harmonic ones, of the whole molecule and of the surface's light atoms that it engages. A small imaginary one counts as real, and any under 50 cm⁻¹ is raised to that. Every site is taken to cover 0.2 nm², to match the calculated one, to ignore its neighbours and to trap each molecule that strikes it while it's empty. Desorption follows from that by detailed balance. “At once” marks a constant over kT/h, about 10¹³ s⁻¹, where this theory fails and no spread is given. A reaction's rate is how fast an unreacted site is converted for good, if that were its only reaction. A layer's group that leaves as a molecule counts as lost only once it's in the gas. The rate includes the wait for a molecule, so it can't exceed the collisions, and methods that all reach that limit may still differ on the barrier. Tunnelling, other conformers and a weakly bound molecule's free gliding are left out, so the spread isn't the whole error. These are single steps on an ideal face, and not rates of growth.", "celsius": [150, 250, 350, 450], "gas_pressure_Pa": 10, "log10_collisions_with_a_site_per_second": [4.8, 4.7, 4.7, 4.7], "the_whole_molecule": {"vibrations": "calculated", "entropy_of_adsorption_J_per_mol_K_at_250_C_and_1_bar": -155, "desorption": {"log10_prefactor_per_second_at_250_C": 16.7, "arrhenius_activation_energy_eV_at_250_C": {"r²SCAN+rVV10": 0.55, "rev-vdW-DF2": 0.41, "optB88-vdW": 0.47}, "log10_rate_constant_per_second": {"r²SCAN+rVV10": [10.0, 11.3, 12.2, 12.8], "rev-vdW-DF2": [11.7, 12.7, "at once", "at once"], "optB88-vdW": [11.1, 12.2, 12.9, "at once"], "spread": [1.7, 1.4, null, null]}}, "log10_share_of_sites_taken_if_it_did_not_react": {"r²SCAN+rVV10": [-5.3, -6.6, -7.5, -8.1], "rev-vdW-DF2": [-6.9, -7.9, -8.6, -9.1], "optB88-vdW": [-6.3, -7.4, -8.2, -8.7], "spread": [1.6, 1.3, 1.1, 1.0]}}, "reactions": [{"equation": "C₅H₇O₂* + NH₃ → Hacac + NH₂*", "vibrations": "calculated", "over_its_transition_state_from_the_bound_molecule": {"log10_prefactor_per_second_at_250_C": 13.1, "arrhenius_activation_energy_eV_at_250_C": {"r²SCAN+rVV10": 0.86, "rev-vdW-DF2": 0.71, "optB88-vdW": 0.79}, "log10_rate_constant_per_second": {"r²SCAN+rVV10": [2.8, 4.7, 6.1, 7.1], "rev-vdW-DF2": [4.6, 6.2, 7.3, 8.1], "optB88-vdW": [3.7, 5.5, 6.7, 7.6], "spread": [1.8, 1.5, 1.2, 1.0]}}, "log10_reverse_rate_constant_per_second": {"r²SCAN+rVV10": [11.9, 12.0, 12.1, 12.1], "rev-vdW-DF2": [11.6, 11.8, 11.9, 12.0], "optB88-vdW": [11.6, 11.8, 11.9, 11.9], "spread": [0.3, 0.2, 0.2, 0.2]}, "desorption_of_its_by_product": {"log10_prefactor_per_second_at_250_C": 17.1, "arrhenius_activation_energy_eV_at_250_C": {"r²SCAN+rVV10": 0.53, "optB88-vdW": 0.56}, "log10_rate_constant_per_second": {"r²SCAN+rVV10": [10.7, 11.9, 12.7, "at once"], "rev-vdW-DF2": ["at once", "at once", "at once", "at once"], "optB88-vdW": [10.3, 11.6, 12.5, 13.1]}}, "log10_chance_that_a_colliding_molecule_reacts_before_it_leaves": {"r²SCAN+rVV10": [-8.5, -6.9, -6.2, -5.7], "rev-vdW-DF2": [-7.1, -6.4, -6.0, -5.6], "optB88-vdW": [-8.7, -7.0, -6.3, -5.8], "spread": [1.6, 0.6, 0.3, 0.2]}, "log10_rate_per_site_per_second": {"r²SCAN+rVV10": [-3.7, -2.2, -1.5, -1.1], "rev-vdW-DF2": [-2.3, -1.7, -1.3, -0.9], "optB88-vdW": [-3.9, -2.3, -1.6, -1.1], "spread": [1.6, 0.6, 0.3, 0.2]}}]}, "notes_on_the_results": {"doubts": ["The face has rearranged under the bound molecule, in that 2 of its Cu–O bonds parted. The binding includes that, and no barrier to it was searched for."]}, "run_times": ["r²SCAN+rVV10 relaxation, with the learned potential PET-MAD choosing the steps, 7 runs (153 to 168 atoms): 202 to 1,066 s each on 16 vCPUs (AMD EPYC, Intel Xeon).", "r²SCAN+rVV10 single point, with a search for lower electronic states, 10 runs (153 to 168 atoms): 1,269 to 4,504 s each on 16 vCPUs (AMD EPYC, Intel Xeon).", "r²SCAN+rVV10 relaxation of a molecule in the DFT code, with the learned potential PET-MAD choosing the steps, 2 runs (4 to 15 atoms): 15 to 74 s each on 8 vCPUs (AMD EPYC, Intel Xeon).", "r²SCAN+rVV10 single point of a molecule in the DFT code, with a search for lower electronic states, 2 runs (4 to 15 atoms): 16 to 66 s each on 8 vCPUs (AMD EPYC, Intel Xeon).", "search for the step's paths with the learned potential PET-MAD and D3(BJ) (168 atoms): 5,389 s on 32 vCPUs (Intel Xeon).", "r²SCAN+rVV10 search for saddles and their ends in the DFT code, with the learned potential PET-MAD choosing the steps (168 atoms): 3,374 s on 16 vCPUs (AMD EPYC).", "anneals by molecular dynamics, and relaxations with a learned potential, and not DFT (153 atoms): 52 s on one shared H100.", "rev-vdW-DF2 single point of a molecule in the DFT code, with a search for lower electronic states, 2 runs (4 to 15 atoms): 9 to 88 s each on 8 vCPUs (AMD EPYC, Intel Xeon).", "optB88-vdW single point of a molecule in the DFT code, with a search for lower electronic states, 2 runs (4 to 15 atoms): 11 to 90 s each on 8 vCPUs (AMD EPYC, Intel Xeon).", "RPBE single point of a molecule in the DFT code, with a search for lower electronic states, 2 runs (4 to 15 atoms): 12 to 36 s each on 8 vCPUs (AMD EPYC, Intel Xeon).", "rev-vdW-DF2 single point, with a search for lower electronic states (164 atoms): 596 s on 16 vCPUs (AMD EPYC).", "optB88-vdW single point, with a search for lower electronic states (164 atoms): 548 s on 16 vCPUs (AMD EPYC).", "RPBE single point, with a search for lower electronic states (164 atoms): 520 s on 16 vCPUs (AMD EPYC).", "rev-vdW-DF2 single points on 4 structures in the DFT code, with a search for lower electronic states (168 atoms): 8,340 s on 16 vCPUs (Intel Xeon).", "optB88-vdW single points on 4 structures in the DFT code, with a search for lower electronic states (168 atoms): 6,668 s on 16 vCPUs (Intel Xeon).", "RPBE single points on 4 structures in the DFT code, with a search for lower electronic states (168 atoms): 2,549 s on 16 vCPUs (AMD EPYC).", "r²SCAN+rVV10 force constants by finite differences in the DFT code, 7 runs (153 to 168 atoms): 906 to 9,340 s each on 16 vCPUs (AMD EPYC, Intel Xeon).", "r²SCAN+rVV10 force constants by finite differences in the DFT code, 2 runs (4 to 15 atoms): 62 to 503 s each on 8 vCPUs (AMD EPYC)."]}